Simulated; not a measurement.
{"formula": "ThZnAsN", "space_group": "R-3m", "property": "band gap", "method": {"name": "HSE06, without phonons or spin–orbit coupling, but for the values that name the coupling", "program": "dft", "known_error": "In our tests on 150 semiconductors to which it gave 1 to 4 eV, HSE06 missed the measured gap by 0.3 eV on average, and was up to about 1 eV too narrow in ionic ones."}, "notes": ["The change that spin–orbit coupling makes to the gap is from HSE06 made self-consistent with it.", "In our tests on 16 gaps under 4 eV, HSE06 with the coupling was 0.2 eV narrower than measured on average, and it can be 1 eV narrower in an ionic crystal.", "Coordinates of k are in the reciprocal axes of the conventional cell."], "structure": {"cell": {"a": 4.067, "c": 32.103}, "sites": [["Th", "6c", 0, 0, 0.1215], ["Zn", "6c", 0, 0, 0.3045], ["As", "6c", 0, 0, 0.3862], ["N", "6c", 0, 0, 0.1946]], "relaxed_in": "r²SCAN", "starting_structure": "a calculated one, made by putting other elements into a structure from the Materials Project or the Crystallography Open Database and relaxing it with the learned potential PET-OMat"}, "values": {"band_gap_eV": 1.36, "gap_type": "indirect", "valence_top_at": "zone-boundary point k = (0, 0, 1.5)", "conduction_bottom_at": "Γ", "least_direct_gap_eV": 1.46, "least_direct_gap_at": "Γ", "band_gap_with_spin_orbit_eV": 1.23, "least_direct_gap_with_spin_orbit_eV": 1.36}, "ground_state": {"method": "r²SCAN", "program": "dft", "energy_above_hull_meV_per_atom": 0, "band_gap_eV": 0.97, "band_gap_with_spin_orbit_eV": 0.88, "magnetic_order": "none"}, "notes_on_the_results": {"notes": ["At their nearest, the two edges' k-points lie 0.29 Å⁻¹ apart."]}, "run_times": {"this_property": ["HSE06 single point with band energies (8 atoms, 98 k-points, bands at 2 k-points): 17 s on 16 vCPUs (AMD EPYC).", "HSE06 single point (8 atoms, 32 k-points): 8 s on 16 vCPUs (AMD EPYC).", "HSE06+SOC single point (8 atoms, 32 k-points): 36 s on 16 vCPUs (AMD EPYC).", "Together these used 16 vCPU-minutes."]}}